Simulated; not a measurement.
{"formula": "CsHfS3", "space_group": "C2/c", "property": "refractive index and optical absorption", "method": {"name": "r²SCAN+rVV10 by independent particles, moved to HSE06's gap, without excitons, local fields, phonons or spin–orbit coupling", "program": "dft", "known_error": "In our tests on 54 crystals with direct gaps over 1.2 eV, it missed the refractive index measured below the gap by 3% on average, while Abbe numbers were about a quarter too high, and absorption near the edge was often only half the measured."}, "notes": ["The onsets share the error of HSE06's gap. In our tests on 150 semiconductors to which it gave 1 to 4 eV, HSE06 missed the measured gap by 0.3 eV on average, and was up to about 1 eV too narrow in ionic ones.", "Coordinates of k are in the reciprocal axes of the conventional cell.", "The remaining notes are on the crystal's structure and ground state.", "The gap in r²SCAN+rVV10 is typically 20 to 30% too narrow, by our tests."], "values": {"refractive_index_at_long_wavelengths": 2.22, "electronic_permittivity": 4.94, "refractive_index_at_589_nm": 2.36, "refractive_index_at_589_nm_by_polarisation": {"at 5° from a": 2.24, "along b": 2.35, "nearly perpendicular to the ab plane": 2.49}, "birefringence_at_long_wavelengths": 0.173, "birefringence_at_589_nm": 0.251, "abbe_number": null, "onset_of_direct_absorption_at_1_per_μm_eV": 2.78, "onset_above_band_gap_eV": 0.16, "onset_of_direct_absorption_at_10_per_μm_eV": 3.26, "direct_absorption_at_589_nm_per_μm": 0, "efficiency_of_an_ideal_solar_cell_0.5_μm_thick_by_direct_absorption_percent": 6.0}, "structure": {"cell": {"a": 12.811, "b": 14.227, "c": 6.454, "beta": 92.48}, "sites": [["Cs", "8f", 0.1626, 0.0912, 0.3597], ["Hf", "4e", 0, 0.4263, 0.25], ["Hf", "4e", 0, 0.687, 0.25], ["S", "8f", 0.0693, 0.1485, 0.8442], ["S", "8f", 0.1138, 0.4329, 0.9339], ["S", "8f", 0.1134, 0.3185, 0.4413]], "relaxed_in": "r²SCAN+rVV10", "starting_structure": "a calculated one from the Alexandria database"}, "ground_state": {"method": "r²SCAN+rVV10", "program": "dft", "energy_above_hull_meV_per_atom": 19, "magnetic_order": "none"}, "notes_on_the_results": {"notes": ["Every transition is moved up by 0.66 eV, which makes the least direct gap 2.73 eV, as in HSE06. The band gap in HSE06 is 2.61 eV, and without phonons nothing is absorbed between the two.", "The transition across r²SCAN+rVV10's least direct gap, at a point near k = (0.33, 0, −0.38), is weak: its Kane energy 2|p|²/m is 0.01 eV, as a mean over polarisations. The first transition at that point whose mean Kane energy is 1 eV or more lies 1.81 eV higher.", "Some polarisation reaches 1 per μm at 2.76 eV, and at 3.17 eV all of them do, a spread of 0.41 eV. The first polarisation lies along b and the last at 17° from a, 90° apart. In between, the strongest absorption falls back to 1.7 per μm, at 3.13 eV.", "Up to 10 eV, the mean ε₂, smoothed by 0.1 eV, has peaks of 4.5 at 3.7 eV, 4.8 at 4.6 eV, 5.6 at 6.6 eV and 7.0 at 7.7 eV.", "The mean index rises by 0.1401 from 656 to 486 nm, for an Abbe number of 9.7, which doesn't count, since the crystal absorbs at or near those wavelengths.", "Sunlight (AM1.5G) offers 4.9 mA/cm² above the band gap of 2.61 eV, of which a film 500 nm thick on a mirror, with no reflection at its front, absorbs 2.9 by direct transitions. With only the radiative loss of a perfect absorber with that gap, a film's efficiency would be 6.0%."]}, "run_times": {"this_property": ["HSE06 single point with band energies (20 atoms, 16 k-points, bands at 4 k-points): 42 s on 32 vCPUs (Intel Xeon).", "r²SCAN+rVV10 single point with independent-particle optics (20 atoms, 30 k-points, 15-point k-mesh for the optics, 230 bands, k·p interpolation between the k-points): 72 s on 16 vCPUs (Intel Xeon).", "r²SCAN+rVV10 single point with independent-particle optics (20 atoms, 30 k-points, 1 k-point for the optics, 58 empty bands): 24 s on 16 vCPUs (Intel Xeon).", "Together these used 48 vCPU-minutes."]}}